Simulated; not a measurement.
{"formula": "Cu3P2Se8", "space_group": "P-3m1", "property": "electric field gradients and quadrupole couplings", "method": {"name": "r²SCAN+rVV10", "program": "dft", "known_error": "In our tests on 74 crystals, none a known magnet or with a U, 83 quadrupole couplings lay typically 10% from the measured ones, but small ones can be far off, and in four salts with nearly degenerate d orbitals Fe's Mössbauer splittings were mostly 1.6 to 3 times too large."}, "notes": ["The gradients are for atoms at rest. Vzz is the tensor's principal value of largest size. A coupling is the size of eQVzz/h, for the isotope's tabulated quadrupole moment Q (Stone, IAEA, INDC(NDS)-0833, 2021). A site's number counts its element's sites in the structure's order.", "The gradients are those of the magnetic state, whose order, uneven filling of the orbitals or slight distortion can give a site a gradient or an asymmetry that the structure's symmetry forbids. Where it makes a site's atoms differ, the largest is given. An NQR line leaves out the hyperfine field of that order, which would split it.", "The remaining notes are on the crystal's structure and ground state.", "r²SCAN+rVV10 can choose the wrong magnetic order, or give one to a crystal that really has none."], "caution": "The crystal's structure or ground state is in some doubt; see the notes after the results.", "values": {"sites": {"Cu": {"Vzz_1e21_V_per_m2": -5.37, "asymmetry": 0.34, "isotope": "63Cu", "quadrupole_coupling_size_MHz": 28.6, "highest_NQR_line_MHz": 14.6}, "P": {"Vzz_1e21_V_per_m2": -1.68, "asymmetry": 0.04}, "Se1": {"Vzz_1e21_V_per_m2": 43.1, "asymmetry": 0.03}, "Se2": {"Vzz_1e21_V_per_m2": 33.9, "asymmetry": 0.35}}}, "structure": {"cell": {"a": 7.606, "c": 6.227}, "sites": [["Cu", "3e", 0.5, 0, 0], ["P", "2d", "1/3", "2/3", 0.3742], ["Se", "2d", "1/3", "2/3", 0.7157], ["Se", "6i", 0.1813, 0.8187, 0.2126]], "relaxed_in": "r²SCAN+rVV10", "starting_structure": "a calculated one from the Open Quantum Materials Database"}, "ground_state": {"method": "r²SCAN+rVV10", "program": "dft", "energy_above_hull_meV_per_atom": 71, "magnetic_order": "antiferromagnetic"}, "notes_on_the_results": {"notes": ["By Löwdin's projections, Cu's d orbitals hold 9.62 electrons, and dxy + dx²−y² − (dxz + dyz)/2 − dz² is −0.27, with z along the axis of Vzz. These counts move charge from anions to cations, so they compare only between sites with like neighbours, and to about 0.03 electron. A positive imbalance makes Vzz more positive, but uneven p orbitals, which aren't counted, often outweigh it.", "The remaining notes are on the crystal's structure and ground state.", "The crystal's relaxation moved far from the starting structure.", "The crystal's strongest bonds, judged by their lengths, formed layers before its relaxation, and now form a three-dimensional network.", "Calculated moments can open a gap as narrow as this crystal's in one that is really a metal, as r²SCAN's do in TaSe₂, though a real gap may also be wider."]}, "run_times": {"this_property": ["r²SCAN+rVV10 single point with electric field gradients (26 atoms, 192 k-points, spin-polarised): 4.4 min on 16 vCPUs (AMD EPYC).", "r²SCAN+rVV10 single point (26 atoms, 192 k-points, spin-polarised): 12 min on 16 vCPUs (Intel Xeon).", "Together these used 4.3 vCPU-hours."]}}